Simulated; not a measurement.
{"formula": "La2NiIr4Ge3", "space_group": "P-4m2", "property": "relaxed structure and formation energy", "method": {"name": "r²SCAN", "program": "our DFT code", "known_error": "On magnetic metals in our tests, it missed measured formation enthalpies by 0.08 eV per atom and volumes by 2% on average. Its competing phases and elements may have used any of our builds. Put on one zero, their energies agreed within 0.13 meV per atom in nine of ten, but about one magnetic run in fifty ended in another state."}, "notes": ["A learned potential took the relaxation's first steps, and DFT finished it. No distortion of lower symmetry was looked for, except any that an order of spins or orbitals brings, so the crystal may be unstable against one.", "The values with spin–orbit coupling rest on a further run, with no atom moved and the spins started along c. All the others leave it out. In our tests on six compounds, our DFT code and VASP differed by 0.01 eV per atom on average in the coupling's effect on the formation energy.", "The hull is built from a list of measured and predicted phases of these elements, in the same method. Most of those were relaxed by a learned potential and then loosely by DFT, which in a few left the potential's cell as it was.", "In our tests the cohesive energies of 22 transition metals missed by 0.4 eV per atom on average, and a compound carries its elements' errors in proportion.", "The states at the Fermi level are averaged over about 0.1 eV.", "A label such as Ir1 counts that element's sites, in the structure's order.", "The formation energy is relative to double hcp La, ferromagnetic fcc Ni, fcc Ir and diamond Ge.", "Our list of phases has no other structure of this formula, so none was compared.", "r²SCAN can give a metal moments that are too large, or that the real one lacks, and can choose the wrong order."], "caution": "Some of these results are doubtful; see the notes after them.", "values": {"formation_energy_eV_per_atom": -0.758, "energy_above_hull_meV_per_atom": 28, "cohesive_energy_eV_per_atom": 6.02, "band_gap_eV": 0.0, "states_at_fermi_level_per_eV_per_atom": 0.49, "unenhanced_sommerfeld_coefficient_mJ_per_K2_per_mol_of_atoms": 1.17, "density_g_per_cm3": 12.01, "volume_Å3_per_atom": 18.3, "magnetic_order": "antiferromagnetic", "kind_of_order_is_decided_in_this_method": false, "net_moment_μB_per_formula_unit": 0.0, "formation_energy_with_spin_orbit_eV_per_atom": -0.746, "band_gap_with_spin_orbit_eV": 0.0, "states_at_fermi_level_with_spin_orbit_per_eV_per_atom": 0.55, "dimensions_of_bonding": 3, "is_polar": false, "nearest_neighbours_Å": {"Ir–Ge": 2.48, "Ni–Ir": 2.49, "La–Ir": 3.2}, "neighbours": {"La": "8 Ir (4 at 3.20 and 4 at 3.38 Å), 6 Ge (4 at 3.26 and 2 at 3.27 Å) and 2 Ni at 3.27 Å", "Ni": "4 Ir at 2.49 Å, 4 Ge at 2.98 Å and 4 La at 3.27 Å", "Ir1 and Ir2": "4 Ge at 2.49 Å, 4 Ir at 2.98 Å and 4 La at 3.38 Å", "Ir3": "3 Ge (1 at 2.48 and 2 at 2.49 Å), 2 Ni at 2.49 Å and 4 La at 3.20 Å", "Ge1": "4 Ir at 2.49 Å, 4 Ni at 2.98 Å and 4 La at 3.27 Å [distorted cuboctahedron]", "Ge2": "5 Ir (1 at 2.48 and 4 at 2.49 Å) and 4 La at 3.26 Å"}, "shortest_distances_of_other_pairs_Å": {"Ge–Ge": 4.0}, "lowest_mixture_of_other_formulas": [{"formula": "LaIr2Ge", "space_group": "I4_1/amd", "share_of_atoms": 0.533, "formation_energy_eV_per_atom": -0.871, "structure_is_by_analogy": true}, {"formula": "LaIr2Ge2", "space_group": "P4/nmm", "share_of_atoms": 0.333, "formation_energy_eV_per_atom": -0.869, "structure_is_from": "the Materials Project"}, {"formula": "Ni3Ge", "space_group": "Pm-3m", "share_of_atoms": 0.133, "formation_energy_eV_per_atom": -0.244, "structure_is_from": "the Materials Project"}], "energy_above_that_mixture_meV_per_atom": 28}, "structure": {"cell": {"a": 4.22, "c": 10.278}, "sites": [["La", "2g", 0, 0.5, 0.243], ["Ni", "1a", 0, 0, 0], ["Ir", "1c", 0.5, 0.5, 0.5], ["Ir", "1d", 0, 0, 0.5], ["Ir", "2g", 0, 0.5, 0.8706], ["Ge", "1b", 0.5, 0.5, 0], ["Ge", "2g", 0, 0.5, 0.6293]], "relaxed_in": "r²SCAN", "before_relaxation": {"source": "a calculated one from the Alexandria database", "space_group": "P-4m2", "cell": {"a": 4.231, "c": 10.41}, "sites": [["La", "2g", 0, 0.5, 0.2435], ["Ni", "1a", 0, 0, 0], ["Ir", "1c", 0.5, 0.5, 0.5], ["Ir", "1d", 0, 0, 0.5], ["Ir", "2g", 0, 0.5, 0.8687], ["Ge", "1b", 0.5, 0.5, 0], ["Ge", "2g", 0, 0.5, 0.6297]]}}, "notes_on_the_results": {"notes": ["The magnetic order is undecided, since the lowest states are too close to rank with confidence."]}, "run_times": {"relaxation_and_ground_state": ["The learned potential PET-OMat, first guess at the structure, which DFT may not use (10 atoms): 9 s on 4 vCPUs (AMD EPYC).", "Our DFT code, r²SCAN single point, 7 runs (10 atoms): from 13 s (196 k-points, light settings) to 31 s (288 k-points, spin-polarised, light settings) on 4 vCPUs (AMD EPYC), summing to 2.7 min.", "Our DFT code, r²SCAN single point, 9 runs (spin-polarised): from 21 s (20 atoms, 98 k-points, light settings) to 2.5 min (40 atoms, 144 k-points) on 16 vCPUs (AMD EPYC), summing to 8.2 min.", "Our DFT code, r²SCAN relaxation (10 atoms, 196 k-points, spin-polarised, 5 steps): 21 s on 16 vCPUs (AMD EPYC).", "Our DFT code, r²SCAN single point, 2 runs (20 atoms, spin-polarised, light settings): 39 s (108 k-points) and 43 s (100 k-points) on 16 vCPUs (AMD EPYC).", "Our DFT code, r²SCAN single point with band energies (20 atoms, 288 k-points, bands at 77 k-points, spin-polarised): 1.7 min on 16 vCPUs (AMD EPYC).", "Our DFT code, r²SCAN single point with density of states (20 atoms, 50 k-points, 400-point k-mesh for the density of states, spin-polarised): 50 s on 16 vCPUs (AMD EPYC).", "Our DFT code, r²SCAN+SOC single point with density of states (20 atoms, 50 k-points, 400-point k-mesh for the density of states): 2.4 min on 16 vCPUs (Intel Xeon).", "Together these used 4.2 vCPU-hours."]}}